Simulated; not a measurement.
{"film": "amorphous Ga–Zn oxide (Ga:Zn = 1:1)", "defect": "one H in an oxygen vacancy", "method": "Plane-wave PAW DFT in VASP 6.6.1, with the potentials In_d, Ga_d_GW, Zn, O and H, at 450 eV, in a periodic amorphous cell of about 72 metal atoms, made self-consistent at the one k-point (¼, ¼, ¼). Each run begins with a rough one in PBEsol, which in a charged cell gives a BRMIX warning, as it starts from neutral atoms. Every run is a single point at a structure that r²SCAN relaxed in our DFT code, in a cell that a learned potential had quenched. A defect's structure is a minimum from a search about one site. It needn't be the lowest there, nor its charge the stable one. The cell has one defect for about 100 O, and a uniform background cancels any charge. Its O are matched to the perfect film's by the least movement, which also names any vacant site, and a distance from the defect is from the nearest of that site and its H. r²SCAN and LAK are meta-GGAs, and HSE06 is a screened hybrid. A quadrupole coupling, as NMR sees it, is C_Q = eQV_zz/h, where V_zz is the largest principal value in size of the electric field gradient at the nucleus, with the atoms at rest and no spin. η is that tensor's asymmetry, from 0 to 1, and near 1 the sign of C_Q means little. Q is 2.85783 for ²H, −25.58 for ¹⁷O, 772 for ¹¹⁵In, 107 for ⁷¹Ga and 122 for ⁶⁷Zn, in mb (Pyykkö, Mol. Phys. 116, 1328, 2018), the last good to 8%. The cores are frozen, so their polarisation is left out. The atoms described are any H, any hydroxyl's O, the nearest metal to any H on metal and, where electrons are trapped, the nearby metal or pair of metals whose spheres gain most s electrons in r²SCAN. Beside an H, those must also match the metals that hold the electrons in our DFT code. If that leaves no O or no metal, the most changed one is added, which is that within 4 Å whose 1s level the defect moves most, up or down. In, Ga and Zn count as bonded to O within 2.65, 2.35 and 2.5 Å, and to H within 2.45, 2.2 and 2.25, and H to O within 1.3.", "film's_making": "The film is modelled by 8 cubic, periodic and stoichiometric cells of 162 atoms, with no surface and no hydrogen of their own. A learned potential cooled each from a melt, at 10 K/ps from 1,900 to 700 K, at no pressure. r²SCAN relaxed the cells to zero pressure, though a cube keeps a shear stress of about 1 GPa, and aged them: it put a vacancy (neutral, and +2) or a proton at each O, or a hydride beside each metal atom, relaxed, undid that and relaxed again, and kept any form that was over 0.04 eV lower with no O–O or metal–metal bond. A wider search can still find lower ones. A sputtered or ALD film isn't made so, and its structure may differ.", "known_errors": "Against PySCF's r²SCAN with all electrons in 11 small molecules, the gradients at In, Ga and Zn were on average 10 to 12% too small with the usual potentials, and 2 to 4% with semicore ones, which free the next s and p shells. With either they were about 4% too small at O, and 3% too large at H. In four cells of amorphous InGaZnO₄, semicore potentials raised In's by 10%, Ga's by 9% and Zn's by 4%. No value here is corrected for that. In five defects' cells with the usual potentials, a cutoff of 600 eV or four k-points moved an element's in r²SCAN by under 1% on average. No larger cell was tried, and no second code has repeated a film.", "lab_check": "Against seven measured couplings of Zn, Ga and O in crystalline oxides and hydroxides, r²SCAN's median miss was 20%, which misses our bar of 15%, LAK's 20% and HSE06's 18%. r²SCAN's were 20 to 26% too small at three Ga, 43% at the one Zn, and up to 17% too large at three O. With semicore potentials, which we tried afterwards, its median miss was 18%. We found none at In or H, or in a film.", "series": "Quadrupole couplings: single H atoms in oxygen vacancies in amorphous Ga–Zn oxide (Ga:Zn = 1:1)", "cell": {"name": "cell 6, site 107", "atoms_with_no_defect": "Ga36 Zn36 O90", "side_Å": 12.66, "film's_density_g/cm³": 5.17}, "charge": "+1", "hydrogen_is": "H on metal", "metals_about_the_vacant_site_in_the_perfect_film": "Ga2Zn", "atoms_within_4_Å_of_the_defect_or_described_below,_by_their_numbers_in_this_cell,_xyz_in_Å": "the vacant site: -0.46 0.39 0.05; H 161: 0.00 0.00 0.00; Ga 17: -1.39 -0.81 -0.01; Zn 53: 1.45 -0.78 -0.25; O 84: -2.37 0.51 0.83; Ga 4: -1.35 2.07 0.88; O 103: 0.58 2.25 0.68; O 81: -1.89 -1.02 -1.76; O 75: 2.44 0.56 -1.10; O 160: 1.01 -1.61 -2.08; O 146: -1.18 -2.56 0.57; O 130: 1.79 -2.01 1.19; O 119: -0.31 -0.40 2.96; Ga 1: -0.50 -1.05 -2.94; Ga 23: 1.38 -1.00 2.80; O 80: -1.61 3.48 -0.29; Ga 26: 1.28 3.16 -0.84; O 151: 2.45 0.44 2.35; Ga 30: 1.77 2.13 2.15; O 100: -1.85 2.49 2.58; Zn 42: 0.56 -3.60 0.76; O 98: -2.57 1.94 -2.73; O 153: 0.51 3.10 -2.53; Zn 49: 2.79 -0.69 -2.64; Zn 58: -1.09 1.25 3.87", "nuclei": [{"nucleus": "²H of atom 161", "is": "an H on metal", "neighbours_(and_how_many_O_each_metal_has)": "Ga at 1.61 Å (3 O), Zn at 1.67 Å (3 O); nearest O at 2.42 and 2.56 Å", "C_Q_MHz": {"r²SCAN": 0.078, "LAK": 0.08, "HSE06": 0.079}, "η": {"r²SCAN": 0.45, "LAK": 0.46, "HSE06": 0.45}}, {"nucleus": "¹⁷O of atom 84", "is": "the most changed O within 4 Å", "neighbours_(and_how_many_O_each_metal_has)": "Ga at 1.84 Å (3 O), Ga at 1.87 Å (4 O), Zn at 2.09 Å (4 O)", "from_the_defect_Å": 2.07, "in_the_perfect_film": "Ga at 1.82 Å (4 O), Ga at 1.93 Å (5 O), Zn at 1.97 Å (4 O)", "moved_from_there_Å": 1.02, "in_the_perfect_film_in_r²SCAN": {"C_Q_MHz": 4.53, "η": 0.74}, "C_Q_MHz": {"r²SCAN": 6.19, "LAK": 5.85, "HSE06": 6.38}, "η": {"r²SCAN": 0.14, "LAK": 0.16, "HSE06": 0.14}}, {"nucleus": "⁷¹Ga of atom 17", "is": "the nearest metal to an H on metal", "neighbours": "O at 1.84, 1.84 and 1.86 Å; H at 1.61 Å; nearest metal Zn at 2.85 Å", "from_the_defect_Å": 1.52, "in_the_perfect_film": "O at 1.80, 1.82, 1.84 and 1.89 Å; nearest metal Ga at 2.80 Å", "moved_from_there_Å": 0.41, "in_the_perfect_film_in_r²SCAN": {"C_Q_MHz": 9.1, "η": 0.32}, "C_Q_MHz": {"r²SCAN": -11.7, "LAK": -11.5, "HSE06": -12.0}, "η": {"r²SCAN": 0.61, "LAK": 0.61, "HSE06": 0.61}}], "other_atoms_within_4_Å": {"columns": "the atom (and its neighbours), its distance from the defect in Å, C_Q in MHz in the perfect film in r²SCAN, the same here in r²SCAN, LAK and HSE06, and η here in r²SCAN", "rows": ["Zn 53 (3 O and 1 H, was 4 O) 1.67 19.2 -23.6 -23.6 -24.6 0.63", "Ga 4 (4 O) 2.07 24.7 20.1 20.1 20.9 0.87", "O 103 (Ga3) 2.21 5.74 6.39 6.10 6.52 0.26", "O 81 (Ga2Zn) 2.71 4.23 4.49 4.13 4.67 0.18", "O 75 (GaZn2) 2.74 -2.62 -2.86 -2.61 -3.05 0.47", "O 160 (GaZn3) 2.82 -3.34 -3.56 -3.38 -3.70 0.08", "O 146 (Ga2Zn) 2.88 5.58 5.57 5.20 5.78 0.24", "O 130 (GaZn3) 2.95 1.56 1.54 1.46 1.58 0.39", "O 119 (GaZn2) 3.00 4.65 4.29 4.03 4.41 0.93", "Ga 1 (4 O) 3.16 18.5 16.3 16.5 17.1 0.39", "Ga 23 (4 O) 3.28 17.4 18.9 19.0 19.9 0.64", "O 80 (Ga2Zn) 3.31 4.80 5.01 4.70 5.16 0.29", "Ga 26 (4 O) 3.38 -15.7 11.8 12.1 12.4 0.99", "O 151 (Ga2Zn) 3.42 5.25 5.20 4.83 5.39 0.44", "Ga 30 (4 O) 3.50 -11.4 9.6 9.7 10.2 0.95", "O 100 (GaZn2) 3.57 5.49 5.27 5.07 5.38 0.09", "Zn 42 (4 O) 3.72 13.8 16.2 16.3 16.6 0.34", "O 98 (GaZn2) 3.81 4.83 4.84 4.53 5.00 0.36", "O 153 (GaZn3) 3.87 -2.85 -2.77 -2.61 -2.91 0.99", "Zn 49 (4 O) 3.90 21.1 -22.2 -22.4 -23.2 0.85", "Zn 58 (4 O) 3.97 -26.5 -26.0 -26.3 -27.1 0.48"]}, "run_times": ["r²SCAN ground state, with core levels and field gradients, in VASP, 2 runs (162 atoms): 529 to 911 s each on 16 vCPUs (AMD EPYC).", "LAK ground state, with core levels and field gradients, in VASP (162 atoms): 418 s on 16 vCPUs (Intel Xeon).", "HSE06 ground state, with core levels and field gradients, in VASP (162 atoms): 2,956 s on 16 vCPUs (AMD EPYC)."]}